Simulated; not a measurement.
{"fragment": "Hf(NH3)Br4", "formula": "HfH3NBr4", "face": "HfN(100)", "about": "Part of a network of reactions for the thermal atomic layer deposition of HfN on itself. The slab was cut from the crystal at rev-vdW-DF2's lattice (a = 4.529 Å), and is 6.9 Å thick, with its lowest 50% of atoms held and Hf and N outermost. In rev-vdW-DF2 it had the lowest surface energy of 6 endings with the film's own formula, of 6 low-index faces that aren't polar, each in its smallest cell. In rev-vdW-DF2's tests of this slab with Cl, CO and an adatom, a finer k-mesh than the energies' moved an energy of adsorption by up to 0.02 eV (1.1%), a wider cell (where the site was the same) by 0.01 eV (0.6%), and more held layers by 0.07 eV (3.0%), where the percentages are of those energies' mean size. Its low work function can bring the program's warning of density in the vacuum, but 7.5 Å more vacuum moved the energies of NH₃, NH₂ and Br by at most 0.001 eV (0.1% of their binding). Vibrations are taken on a rigid slab, so by the reduced mass the stretch of a bond to one of its N, other than H's, can be a quarter or more too low.", "method": "Plane-wave PAW DFT. rev-vdW-DF2 made the structures and vibrations, from starts that learned potentials proposed, and r²SCAN+rVV10, optB88-vdW and RPBE are single points on those structures. optB88-vdW is close kin to rev-vdW-DF2, so their agreement shows little, and RPBE has no dispersion, so it binds large fragments too weakly. A star marks what is adsorbed. Each fragment is alone in its cell on a clean face, where a film that grows is crowded and rough. Energies are electronic, with no zero-point energy unless they say so. The slab is Hf40N40, with its lowest 40 atoms held, in a cell of 1.03 nm² by 25 Å, with a dipole correction. Its k-mesh is 2×2 shifted for structures and 3×3 for energies, which are extrapolated from a Gaussian smearing of 0.2 eV. Each energy had a search for lower electronic states. rev-vdW-DF2's also tested for a magnet, and the other methods have spin only where it found one. Free molecules and solids were relaxed in rev-vdW-DF2 too, in cells and meshes of their own, and each method has one cutoff for them and the slab. Atoms count as bonded within 1.22 times the sum of their covalent radii plus 0.1 Å, and hollows of different stacking aren't told apart. Wavenumbers are with the slab held still, so by the reduced mass the stretch of a bond to one of its atoms is too low, by up to about half where that atom is much the lighter.", "search": "The learned potential PET-MAD relaxed 112 starts, which were made by docking it at random sites. It then tried 96 changes to the lowest. Another learned potential relaxed 144 more starts. DFT relaxed 2 of the proposed structures.", "known_errors": ["Against 9 binding energies of H, O and small molecules on Ru, Rh and Ir, derived from measurements, the mean absolute error was 0.33 eV (29% of the mean size) in rev-vdW-DF2, 0.49 (43%) in r²SCAN+rVV10, 0.33 (29%) in optB88-vdW and 0.29 (25%) in RPBE. In rev-vdW-DF2, all of them were too strong. RPBE's error is mostly that of NH₃ and two alkanes, which it binds too weakly or not at all. In rev-vdW-DF2, 7 differences between them of over 0.2 eV (0.61 on average) were 25% off, and 100% had the right sign. So rev-vdW-DF2 missed our pass mark (0.2 eV and 25%, with differences under 50% off and 85% right in sign). Trends between faces are barely tested. No measured case had a halogen, a precursor or a large ligand, or was on Mo or a compound.", "In all 26 whole reactions that were checked against tabulated enthalpies (of metal halides, carbonyls and RuO₄), all four methods put the way from the gaseous precursor to the film too far uphill, by a mean 1.6 to 1.9 eV a molecule (47% to 57% of the mean size). Their spread doesn't show this error, and how it's shared among the steps is unknown.", "A random 75 early fragments were searched again, about three times as hard and from another seed. In rev-vdW-DF2 that found a state over 0.1 eV lower (3% of a mean formation energy) in 6 of them, by at most 0.8 eV. The larger ones among them had had about 50 to 65 starts on PET-MAD, where later ones have 112."], "first_starts_that_became_something_else_on_PET-MAD": {"Hf(NH3)Br3* + Br*": 6, "Hf(NH3)Br2* + 2 Br*": 3}, "formation_energy_eV": {"reaction": "Hf(solid) + 4 HBr(g) + NH3(g) → Hf(NH3)Br4* + 2 H2(g)", "rev-vdW-DF2": -11.11, "r²SCAN+rVV10": -12.24, "optB88-vdW": -11.6, "RPBE": -8.83, "range": "3.41 eV, 31% of their mean size (1.13 eV without RPBE)", "signs": "agree"}, "in_rev-vdW-DF2": {"bonded": "Hf to 4 Hf and 1 N; Br to 1 Hf (×4)", "bonds_to_the_slab_Å": {"Hf1–N(s)": [2.23], "Hf1–Hf(s)": [3.22, 3.23, 3.23, 3.23], "Br2–Hf(s)": [2.75], "Br3–Hf(s)": [2.75], "Br4–Hf(s)": [2.75], "Br5–Hf(s)": [2.75]}, "own_bonds_Å": {"Hf1–Br2": 2.69, "Hf1–Br3": 2.69, "Hf1–Br4": 2.69, "Hf1–Br5": 2.69, "Hf1–N6": 2.41, "N6–H7": 1.02, "N6–H8": 1.02, "N6–H9": 1.02}, "bader_charge_e": -0.89, "bader_charges_e": {"Hf1": 1.75, "Br2": -0.67, "Br3": -0.67, "Br4": -0.67, "Br5": -0.67, "N6": -1.07, "H7": 0.38, "H8": 0.38, "H9": 0.38}, "work_function_eV": {"clean": 2.87, "with_it": 2.62}, "d_band_centre_of_the_bonded_atoms_when_clean_eV": 1.44, "largest_move_of_a_slab_atom_Å": 0.14, "wavenumbers_cm-1": "11i 42 44 45 76 78 81 115 117 122 122 142 151 152 156 174 178 178 309 558 560 1172 1592 1602 3338 3448 3454", "poses_and_their_eV_above_it_on_the_structures_mesh": [["Hf to 4 Hf and 1 N; Br to 1 Hf (×4)", 0.0], ["Hf to 4 Hf and 1 N; Br to 1 Hf (×3); N to 1 Hf", 1.12]], "structure_Å": "Hf1 0.00 0.00 2.27; Br2 2.38 -1.18 2.71; Br3 -1.18 -2.37 2.71; Br4 1.18 2.37 2.71; Br5 -2.37 1.19 2.71; N6 -0.01 -0.04 4.68; H7 0.48 -0.86 5.03; H8 0.45 0.79 5.06; H9 -0.97 -0.06 5.04; Hf(s) 1.02 2.05 -0.01; Hf(s) 2.04 -1.02 -0.01; Hf(s) -2.04 1.03 -0.01; Hf(s) -1.02 -2.04 -0.01; N(s) 0.00 0.00 0.04"}, "run_times": ["a search for a fragment's poses with the learned potential PET-MAD (89 atoms): 428 s on 16 vCPUs (AMD EPYC).", "relaxations with a learned potential, and not DFT (89 atoms): 26 s on one shared H100.", "rev-vdW-DF2 relaxation of a slab, 3 runs (80 to 89 atoms): 41 to 388 s each on 16 vCPUs (AMD EPYC).", "rev-vdW-DF2 single point on a slab, with a search for lower electronic states, 3 runs (80 to 89 atoms): 50 to 1,953 s each on 16 vCPUs (AMD EPYC, Intel Xeon).", "r²SCAN+rVV10 single point on a slab, with a search for lower electronic states, 2 runs (80 to 89 atoms): 185 to 273 s each on 16 vCPUs (AMD EPYC, Intel Xeon).", "optB88-vdW single point on a slab, with a search for lower electronic states, 2 runs (80 to 89 atoms): 68 to 138 s each on 16 vCPUs (AMD EPYC, Intel Xeon).", "RPBE single point on a slab, with a search for lower electronic states, 2 runs (80 to 89 atoms): 60 to 91 s each on 16 vCPUs (AMD EPYC).", "rev-vdW-DF2 force constants of an adsorbate by finite differences in the DFT code, 2 runs (89 atoms): 485 to 953 s each on 16 vCPUs (AMD EPYC, Intel Xeon)."]}